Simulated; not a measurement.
{"formula": "WNiIr", "space_group": "Imm2", "property": "optical response and colour of a metal", "method": {"name": "r²SCAN", "program": "dft", "known_error": "In our tests on 21 metals, its reflectance near 633 nm missed the measured one by 4 percentage points in the median, but by 19 to 28 in copper, TiN and AuAl₂, and in an earlier test by 38 in VN."}, "notes": ["The spectrum is that of independent particles, without local fields or spin–orbit coupling. The free electrons' damping isn't calculated, but taken as 0.1 eV. The transitions between bands are smeared by 0.1 eV, and their lifetimes, which would smooth peaks and dips, are left out.", "A reflectance is a flat surface's at normal incidence, and the colour is that of its mirror reflection in daylight. They and ε are means over polarisations. The film is free-standing and has that mean ε, and the sunlight is AM1.5G. The sphere is far smaller than the wavelength, and a value for a range is a mean over photon energy. The dip is the lowest clear local minimum from 390 to 750 nm, and its place is only rough.", "The lowest plasmon is taken as the first energy at which ε₁ rises through zero with an ε₂ under 2, or under 5 if that zero is sharp."], "values": {"unscreened_plasma_energy_of_free_electrons_eV": 5.36, "least_unscreened_plasma_energy_over_polarisations_eV": 3.22, "polarisation_of_plasmon_and_onset": "along a", "lowest_plasmon_eV": null, "interband_onset_eV": null, "reflectance_percent": {"450 nm": 58, "550 nm": 59, "633 nm": 61, "650 nm": 61}, "permittivity_at_633_nm": {"ε1": 6.3, "ε2": 36}, "dip_in_reflectance": {"wavelength_nm": 420, "reflectance_percent": 57}, "interband_ε2": {"0.5 eV": 31, "0.75 eV": 37, "1 eV": 45, "1.25 eV": 37, "1.5 eV": 31, "2 eV": 35, "3 eV": 25, "5 eV": 12}, "colour_CIELAB": {"L*": 82, "a*": 1, "b*": 2, "C*": 2}, "sunlight_absorbed_by_an_opaque_piece_percent": 38, "daylight_through_a_10_nm_film_percent": 13, "width_of_hyperbolic_range_eV": 0.0, "absorption_of_a_small_sphere_in_water_um2_per_um3": {"400 to 700 nm": 8.7, "700 to 1350 nm": 3.3}, "mean_interband_ε2_from_800_to_2500_nm": 37}, "structure": {"cell": {"a": 2.731, "b": 3.714, "c": 7.995}, "sites": [["W", "2a", 0, 0, 0], ["Ni", "2a", 0, 0, 0.3355], ["Ir", "2a", 0, 0, 0.6702]], "relaxed_in": "r²SCAN", "starting_structure": "a calculated one from the Alexandria database"}, "ground_state": {"method": "r²SCAN", "program": "dft", "energy_above_hull_meV_per_atom": 45, "magnetic_order": "none"}, "notes_on_the_results": {"notes": ["The free electrons' plasma energy is 5.36 eV (7.2 along a, 4.9 along b and 3.2 along c). The plasmon is given for light polarised along a, where the crystal conducts best. That polarisation's ε₁ first rises through zero at 2.30 eV, but with an ε₂ of 23 that is too damped to count as a plasmon. That polarisation has no plasmon up to 24 eV.", "Up to 8 eV, the mean ε₂ of the transitions between bands has local peaks of 45 at 1.0 eV and 36 at 1.8 eV. For light polarised along a, the ε₂ of the transitions between bands is already over 1 at 0.3 eV, the lowest energy that is looked at, so no onset is given.", "At 633 nm, by axis, ε is −2.3 + 29i along a, 7.5 + 38i along b and 14 + 41i along c.", "The absorption of a small sphere of it in water has no strong, clear peak between 0.5 and 5 eV, but rises to 41 μm² per μm³ by 5 eV. The sphere's plasmon needs ε₁ near −3.5 and a small ε₂.", "From 0.41 eV to 2.30 eV, ε₁ is negative for one polarisation and positive for another, and that is the widest of several such stretches. But to count as hyperbolic it has to be larger in size than ε₂ in both, and no such range is 0.05 eV wide. Within that stretch it comes nearest at 0.72 eV, where ε is −54 + 44i along a, 3.2 + 44i along b and 33 + 41i along c."]}, "run_times": {"this_property": ["r²SCAN single point with independent-particle optics (3 atoms, 1,536 k-points, 768-point k-mesh for the optics, 55 bands, k·p interpolation between the k-points): 52 s on 4 vCPUs (AMD EPYC)."]}}